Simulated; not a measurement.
{"formula": "BaZn3V2O8(OH)2", "space_group": "R-3m", "property": "point defect", "of": {"defect": "Zn on Ba's site"}, "method": {"name": "r²SCAN supercell at one k-point, searched from several starting structures in PBEsol, corrected for its size, and set against HSE06's band edges", "program": "VASP 6.6.1, with our DFT code for the band edges and the permittivity, and pydefect 0.10.1 for the correction"}, "notes": ["An electron that might trap itself beside it wasn't sought. Only the nearest neighbours are listed, so longer bonds may be left out.", "The remaining notes are on the crystal's structure and ground state.", "In our tests on thirteen oxides of pentavalent V, the gap in r²SCAN was from 13% narrower than the measured one to 30% wider, and more often wider."], "caution": "Some of these results are doubtful; see the notes after them.", "structure": {"cell": {"a": 5.941, "c": 20.941}, "sites": [["Ba", "3a", 0, 0, 0], ["Zn", "9d", 0.5, 0, 0.5], ["V", "6c", 0, 0, 0.4121], ["O", "6c", 0, 0, 0.2102], ["O", "6c", 0, 0, 0.3326], ["O", "18h", 0.1607, 0.8393, 0.562], ["H", "6c", 0, 0, 0.2577]], "relaxed_in": "r²SCAN", "starting_structure": "a measured one from the Crystallography Open Database"}, "values": {"stable_charges": null, "transition_levels": null, "formation_energy_with_fermi_level_at_valence_band_top_eV": null, "formation_energy_with_fermi_level_in_mid_gap_eV": null}, "ground_state": {"method": "r²SCAN", "program": "our DFT code", "energy_above_hull_meV_per_atom": 0, "magnetic_order": "none"}, "notes_on_the_results": {"notes": ["By its imaginary polar vibration the perfect crystal would distort at 0 K, and these numbers are for the undistorted form.", "Charges from +4 to −2 were calculated, in a supercell of 72 atoms whose images lie 9.8 Å apart. There, at one mean-value k-point, away from Γ, VASP relaxed 26 defect structures with PBEsol, and then, with r²SCAN, the best at each charge that the defect held. A relaxation stops, often at its first step in the second functional, once it is predicted to gain under 4 meV more in the first or 8 meV in the second, and that gain is counted. One that runs out of steps may have up to 50 meV left. The size correction (after Kumagai and Oba) uses a static permittivity taken as 12 to 54 by axis. In our DFT code's perturbation theory with r²SCAN a polar vibration is imaginary, at 21i cm⁻¹, so the crystal has no static permittivity of its own, and that vibration is taken as real and very soft.", "The band edges are HSE06's, by our DFT code, 4.7 eV apart. Aligned by the mean electrostatic potential, HSE06's valence-band top lies 0.90 eV below r²SCAN's, and its conduction-band bottom 0.53 eV above r²SCAN's, whose gap is 3.22 eV with the supercell's settings. Unless it is said below, a deep level stays put while those edges move, so its depth changes by that edge's shift.", "The defect's levels aren't settled, since at a charge of +4 the whole cell rearranged. Started from the same rearrangement, the perfect supercell gains nothing that matters in PBEsol, so the rearrangement is the defect's own, and reaches too far for this cell.", "The study goes on without counting those runs of the defect, so none of the numbers below is settled. As the Fermi level rises through the gap, the defect's charge goes from +3 to 0, then −1, then −2. (+3/0) isn't settled: at a charge of +1, its electron might trap itself in so polar a crystal, and no distortion that would trap it was calculated. The charge of 0 may not be stable at all, since the state at a charge of +1 may lie lower. (0/−1) lies 3.80 eV above the valence-band top and 0.86 eV below the conduction-band bottom. (−1/−2) lies 3.91 eV above the valence-band top and 0.74 eV below the conduction-band bottom.", "At a charge of 0, it has 5 O at 1.90 to 3.52 Å and 1 H at 2.23 Å, where Ba had 12 O at 2.82 to 3.43 Å (of which 7 O are now 3.33 to 5.14 Å away), and lies 1.6 Å off the site. At a charge of −1, with one unpaired electron and 64% of the atoms' spin on one V and one Zn, it has 6 O at 2.02 to 3.45 Å, where Ba had 12 O at 2.82 to 3.43 Å (of which 6 O are now 3.27 to 4.86 Å away), and lies 1.2 Å off the site. At a charge of −2, it has 9 O at 2.79 to 3.55 Å, where Ba had 12 O at 2.82 to 3.43 Å (of which 3 O are now 3.76 to 3.90 Å away). At a charge of +3, with one unpaired electron and 86% of the atoms' spin on two O, it has 6 O at 1.95 to 3.44 Å, where Ba had 12 O at 2.82 to 3.43 Å (of which 6 O are now 3.69 to 4.13 Å away), and lies 1.0 Å off the site, and 2 O atoms have moved 3.0 Å off their sites, and two O have formed a bond of 1.34 Å.", "Formation energy, not settled: 1.46 eV with the Fermi level in mid-gap (−0.64 eV at the valence-band top and −0.15 eV at the conduction-band bottom), under the conditions of growth that favour the defect most, with chemical potentials, counted from the elements at 0 K, of −2.17 eV for Zn and −6.75 eV for Ba, in equilibrium with solid Zn₂VO₄(OH) from the Materials Project. Under the conditions that favour it least, it costs 0.53 eV more. Where the energy is below zero, the defect would form until it had moved the Fermi level.", "At a charge of +3 the defect can capture an electron from the conduction-band bottom, which frees 3.58 eV. Its luminescence isn't settled, since its levels aren't, so these numbers are only for information. The atoms then move, by 5.9 amu^½ Å in mass-weighted distance, and give 1.23 eV to phonons, so the emission peaks at 2.35 eV. Of that relaxation, 0.42 eV is the correction for the cell's size, mostly for the ions' polarisation beyond it. The motion and its forces are only those within the cell. By the forces that set off that motion, the phonons' mean energy is 90 meV, and so the Huang–Rhys factor is 14. That makes the band 0.78 eV wide at half its height in the cold, and 0.81 eV at 300 K. The two states' parabolas cross 1.1 eV up, which is the classical barrier to capture without light. Any error in HSE06's gap passes into these energies. This capture is at the level (+3/+2), 1.08 eV above the valence-band top and 3.58 eV below the conduction-band bottom. That isn't among the levels above, since the state at a charge of +2 misses being stable by 0.38 eV where it comes nearest. In that state, it has 6 O at 1.99 to 3.54 Å, where Ba had 12 O at 2.82 to 3.43 Å (of which 6 O are now 3.20 to 4.21 Å away), and lies 0.8 Å off the site, and 2 O atoms have moved 3.0 to 3.1 Å off their sites, and two O have formed a bond of 1.48 Å.", "At a charge of +4 at least one starting structure didn't settle, or rearranged the whole cell, and is left out.", "These further numbers aren't settled. A state at a charge of +1 isn't counted, since a carrier might trap itself more deeply. Another state at a charge of +4 isn't counted, since the whole cell rearranged. If they are counted, then by r²SCAN's own states, at +4, +3, +2, +1, 0, −1 and −2, (+3/0) lies 0.70 eV above the valence-band top, the metastable (+2/+1) lies 1.75 eV below the conduction-band bottom and the uncounted state at a charge of +4 misses being stable by 0.49 eV. At a charge of +1 the search for a trapped hole found one that is bound by 0.16 eV, but only 13% of it lies on its leading atom. The distortion that traps the hole costs 0.75 eV, so that its light would peak at 3.75 eV."], "on_the_method": {"known_error": "This sort of defect wasn't checked systematically, but donors' levels deeper than 0.1 eV were 0.4 eV from measured ones on average, and anion vacancies' 0.6 eV; formation energies were 0.5 eV off for Schottky and Frenkel pairs, nearly all in halides, and a like calculation of neutral oxygen vacancies was 0.8 eV off."}}, "run_times": {"this_property": ["Our DFT code, r²SCAN single point (18 atoms, 50 k-points): 10 s on 4 vCPUs (AMD EPYC).", "Our DFT code, HSE06 single point with band energies (18 atoms, 25 k-points, bands at 3 k-points): 56 s on 16 vCPUs (AMD EPYC).", "Our DFT code, r²SCAN single point with band energies (18 atoms, 108 k-points, bands at 4 k-points): 11 s on 4 vCPUs (AMD EPYC).", "Our DFT code, r²SCAN DFPT Γ-point phonons, permittivity and Born charges with their ground state (18 atoms, 50 k-points, further k-points of its own for the field's response): 32 s on 16 vCPUs (AMD EPYC).", "pydefect, finite-size charge corrections, 39 runs: 2 to 10 s each on 4 vCPUs, summing to 2.2 min.", "Its runs, timed or not, include those on the perfect crystal, and any on an element, but not those behind its hull of competing phases."]}}